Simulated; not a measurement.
{"formula": "CuNbS3", "space_group": "Pnma", "property": "point defect", "of": {"defect": "Cu on Nb's site"}, "method": {"name": "HSE06 supercell at one k-point, with the atoms held where r²SCAN left them after a search in PBEsol, and corrected for its size", "program": "VASP 6.6.1, with our DFT code for the band gap and the permittivities, and pydefect 0.10.1 for the correction"}, "notes": ["Charges from +2 to −4 were calculated, in a supercell of 60 atoms whose images lie 9.5 Å apart. There, at one mean-value k-point, away from Γ, VASP relaxed 27 defect structures with PBEsol, and then, with r²SCAN, the best at each charge that the defect held. A relaxation stops, often at its first step in the second functional, once it is predicted to gain under 4 meV more in the first or 8 meV in the second, and that gain is counted. One that runs out of steps may have up to 50 meV left. The size correction (after Kumagai and Oba) uses a static permittivity of 9 to 55 by axis, from our DFT code's perturbation theory with r²SCAN. That functional gives this crystal a direct gap of only 0.54 eV, so the permittivity is a rough one, from a coarse k-mesh that avoids the points of high symmetry.", "Each charge's spin was chosen at a k-point that splits degenerate levels, and in PBEsol unless another came close there, so a higher one may be the true one. Only the nearest neighbours are listed, so longer bonds may be left out.", "The remaining notes are on the crystal's structure and ground state.", "r²SCAN puts Cu's and Ag's filled d levels too high, so such a compound's gap is typically 0.6 to 1.1 eV too narrow, and can close."], "caution": "Some of these results are doubtful; see the notes after them.", "structure": {"cell": {"a": 9.542, "b": 3.512, "c": 11.926}, "sites": [["Cu", "4c", 0.2287, 0.25, 0.2132], ["Nb", "4c", 0.3944, 0.25, 0.8657], ["S", "4c", 0.277, 0.25, 0.3988], ["S", "4c", 0.4182, 0.25, 0.0986], ["S", "4c", 0.4157, 0.25, 0.6748]], "relaxed_in": "r²SCAN", "starting_structure": "a calculated one from the Open Quantum Materials Database"}, "values": {"host_band_gap_eV": 1.01, "stable_charges": [1, 0, -2, -3], "further_charges_may_be_stable": true, "transition_levels": [{"charges": "+1/0", "above_valence_band_eV": 0.24, "below_conduction_band_eV": 0.78}, {"charges": "0/-2", "above_valence_band_eV": 0.89, "below_conduction_band_eV": 0.13}, {"charges": "-2/-3", "above_valence_band_eV": 0.9, "below_conduction_band_eV": 0.11}]}, "ground_state": {"method": "r²SCAN", "program": "our DFT code", "energy_above_hull_meV_per_atom": 0, "magnetic_order": "none"}, "notes_on_the_results": {"notes": ["VASP then ran HSE06 on seven of the defect's structures and on the perfect cell, with the atoms held. Those are the states that were stable in r²SCAN or might become so, with any other spin that lay lowest in PBEsol but that neither of the two could hold, and the hybrid hasn't tested any other charge. The valence-band top is the perfect cell's highest level, moved by r²SCAN's step from its k-point to the true top, and the gap of 1.0 eV is HSE06's by our DFT code.", "As the Fermi level rises through the gap, the defect's charge goes from +1 to 0, then −2, then −3. (+1/0) lies 0.24 eV above the valence-band top and 0.78 eV below the conduction-band bottom. (0/−2) lies 0.89 eV above the valence-band top and 0.13 eV below the conduction-band bottom. It takes more than one electron at once, but there the charge −1 lies 0.04 eV higher, so near that a negative U isn't shown. (−2/−3) lies 0.90 eV above the valence-band top and 0.11 eV below the conduction-band bottom.", "Counting from the valence-band top, the study from r²SCAN's energies, in the same gap, has (+1/0) at 0.46 eV; (0/−1) at 0.62 eV; (−1/−2) at 0.83 eV; (−2/−3) at 0.98 eV.", "At a charge of −3, with one unpaired electron and 60% of the atoms' spin on two Cu and one S, it has 3 S at 2.17 to 2.27 Å and 1 Cu at 2.82 Å, where Nb had 6 S at 2.29 to 2.79 Å and 2 Cu at 2.79 Å (of which 1 Cu is now 3.11 Å away and 3 S are now 3.35 to 3.56 Å away), and lies 1.2 Å off the site. At a charge of −2, with two unpaired electrons and 46% of the atoms' spin on one Cu and one S, it has 6 S at 2.37 to 2.53 Å, where Nb had 6 S at 2.29 to 2.79 Å and 2 Cu at 2.79 Å (of which 2 Cu are now 3.06 to 3.09 Å away), and lies 0.3 Å off the site. At a charge of 0, it has 5 S at 2.23 to 2.68 Å, where Nb had 6 S at 2.29 to 2.79 Å and 2 Cu at 2.79 Å (of which 2 Cu are now 3.25 to 3.92 Å away and 1 S is now 2.85 Å away), and lies 0.7 Å off the site, and one S atom has moved 1.0 Å towards the defect's site, and two S have formed a bond of 2.16 Å. At a charge of +1, with one unpaired electron and 57% of the atoms' spin on one Cu and two S, it has 5 S at 2.24 to 2.64 Å, where Nb had 6 S at 2.29 to 2.79 Å and 2 Cu at 2.79 Å (of which 2 Cu are now 3.30 to 3.93 Å away and 1 S is now 2.78 Å away), and lies 0.7 Å off the site, and one S atom has moved 1.1 Å towards the defect's site, and two S have formed a bond of 2.13 Å.", "At a charge of −2, HSE06 leaves a force of 0.8 eV/Å, net of any in the perfect cell, on an atom, so that state might gain up to some tenths of an eV by relaxing.", "Where Cu has a partly filled d or f shell, its levels are less sure, since its structures and spins come from semilocal functionals, and a hybrid too can misplace such a shell. That near the conduction-band bottom, and at so high a charge, (0/−2) and (−2/−3) may not lie in the gap at all, given the error of the correction for the cell's size. Not every starting structure settled in the search for a distortion that traps a hole at a charge of −4, so a lower state at a charge of −3 may have been missed.", "In r²SCAN another spin lay about as low at a charge of −1 and −2. The hybrid may not have been run with that spin, so such a charge may be more stable than it seems here."], "on_the_method": {"known_error": "This sort of defect wasn't checked systematically, but donors' levels deeper than 0.1 eV were 0.3 eV from measured ones on average, and anion vacancies' 0.5 eV."}}, "run_times": {"this_property": ["Our DFT code, r²SCAN single point (20 atoms, 24 k-points): 18 s on 4 vCPUs (Intel Xeon).", "Our DFT code, HSE06 single point with band energies (20 atoms, 48 k-points, bands at 3 k-points): 2.5 min on 32 vCPUs (Intel Xeon).", "Our DFT code, r²SCAN single point with band energies (20 atoms, 48 k-points, bands at 4 k-points): 21 s on 4 vCPUs (Intel Xeon).", "Our DFT code, r²SCAN DFPT permittivity and Born charges with their ground state (20 atoms, 24 k-points): 5.8 min on 16 vCPUs (Intel Xeon).", "Our DFT code, r²SCAN DFPT Γ-point phonons with their ground state (20 atoms, 24 k-points): 45 min on 16 vCPUs (Intel Xeon).", "pydefect, finite-size charge corrections, 38 runs: 2 to 4 s each on 4 vCPUs (AMD EPYC), summing to 86 s.", "Its runs, timed or not, include those on the perfect crystal, and the semilocal search for the defect's structures."]}}